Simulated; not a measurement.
{"series": "Scattering at the faces of Ir (fcc), with about 4 Cl atoms on each nm², laid at random and annealed", "what_changes": "the face", "about": "These values are gathered from the members' own records, and the series may have further members that aren't given here. A pair of members is compared in the methods that have both. The methods disagree on it if two put it in opposite orders, each by more than any stated margin, and it's otherwise too close to tell if one is within that margin. Signs are counted likewise. A percentage is null where the mean size is within the margin. Agreement between methods doesn't show that they're right.", "quantities": [{"quantity": "drift_lost", "methods_and_checks": ["Plane-wave PAW DFT in the DFT code gave the probabilities with which the face reflects each Bloch state at the Fermi level of a half-infinite crystal into each other one. Boltzmann's equation then gave what that costs a current along the face, with the crystal's own band velocities and one mean free path for all states. Nothing is fitted. Structures were relaxed in r²SCAN (with rVV10 under a sheet), in cells about 1 nm wide, but for steps and ordered layers. A learned potential first relaxed any defects and roughness, and annealed or melted any cover that was laid at random, which may have ordered. All methods share those structures. Faces and their endings were chosen by their geometry, and not by their energies. drift_lost is 0 for a face that keeps every electron's velocity along it, and 1 for a diffuse one, and it passes 1 where electrons are turned back. One minus it is the specularity that gives a thick film the same resistivity under Fuchs' boundary condition on this crystal's own Fermi surface. That isn't the one that the free-electron formula would fit, nor the share that keeps its wavevector. The added resistivity times the thickness is for one such face on a film that is much thicker than the mean free path, and doesn't depend on that path. Both are means over the current's directions in the face, unless one is named. A point defect's cross-section is the rise in drift_lost over the flat bare face's, times the area for each defect. The atoms are frozen. Left out are roughness on scales beyond the cell, any conduction by surface states or by a covering layer itself, collisions while an electron lingers at the face, and a thin film's own quantised bands. This method missed its lab check. The main method differed from 14 measured rises in resistivity of thin single-crystal films, of 6 elemental metals, by a factor of 1.8 on average (all too low), with a guessed roughness or cover and the other face diffuse. In the one magnet it was over fourfold too low. It differed from 12 measured effects of covering or roughening a face by a factor of 2.0 on average, and on differences between one metal's covers did hardly better than predicting none. Nearly all of those measurements are from one laboratory. No compound has a firm check. Earlier calculations of scattering at faces missed too. For adsorbates in eight small cells, a cutoff of 570 eV, a thicker slab and a denser self-consistent mesh each moved drift_lost by at most 1.5%, four times the summed k-points by at most 3% (but one bare face's by 7%), and a deeper and finer relaxation by at most 6%. Cells 1.5 times as wide moved it by at most 3% for four rough faces and by +13% for an oxidised one, and raised four lone adsorbates' cross-sections by 0 to 23%. A smearing of 0.2 eV can itself change a face's reflections. Quantum wave packets, in tight-binding models fitted to DFT, were run on wide unrelaxed films 4 to 10 nm thick, with a lifetime of 15 fs. Their rise over the bulk's resistivity was the following multiple of this model's for the same finite film: 1.07 to 1.4 for rough Cu(111) and Cu(100), 1.4 to 1.6 for rough Rh(111), 1.6 to 2.4 for rough Mo(100), 0.8 to 0.9 for flat Cu(111), 1.2 to 1.3 for flat Rh(111), and 1.6 to 1.9 for flat Mo(100). On flat Cu(100) they gave a rise of 2 to 4%, where this model gives under 0.5%."], "members": [{"member": "Ir(111)", "r²SCAN": 0.889, "PBEsol": 0.886, "LAK": 0.898, "PBEsol+SOC": 0.868}, {"member": "Ir(100)", "r²SCAN": 0.716, "PBEsol": 0.708, "LAK": 0.719, "PBEsol+SOC": 0.709}], "agreement": {"margin": 0.02, "all methods": {"on_each_member's_sign": {"agree": 2, "disagree": 0}, "on_each_pair's_order": {"agree": 1, "disagree": 0}}, "PBEsol against r²SCAN": {"on_each_member's_sign": {"agree": 2, "disagree": 0}, "on_each_pair's_order": {"agree": 1, "disagree": 0}, "mean_difference": -0.0055, "mean_absolute_difference_as_percent_of_the_mean_size": 0.7, "mean_absolute_difference_in_changes_between_members_as_percent_of_their_mean_size": 2.9}, "LAK against r²SCAN": {"on_each_member's_sign": {"agree": 2, "disagree": 0}, "on_each_pair's_order": {"agree": 1, "disagree": 0}, "mean_difference": 0.006, "mean_absolute_difference_as_percent_of_the_mean_size": 0.7, "mean_absolute_difference_in_changes_between_members_as_percent_of_their_mean_size": 3.5}, "PBEsol+SOC against r²SCAN": {"on_each_member's_sign": {"agree": 2, "disagree": 0}, "on_each_pair's_order": {"agree": 1, "disagree": 0}, "mean_difference": -0.014, "mean_absolute_difference_as_percent_of_the_mean_size": 1.7, "mean_absolute_difference_in_changes_between_members_as_percent_of_their_mean_size": 8.1}}}, {"quantity": "one face's added resistivity times the film's thickness, in µΩ cm nm", "methods_and_checks": ["Plane-wave PAW DFT in the DFT code gave the probabilities with which the face reflects each Bloch state at the Fermi level of a half-infinite crystal into each other one. Boltzmann's equation then gave what that costs a current along the face, with the crystal's own band velocities and one mean free path for all states. Nothing is fitted. Structures were relaxed in r²SCAN (with rVV10 under a sheet), in cells about 1 nm wide, but for steps and ordered layers. A learned potential first relaxed any defects and roughness, and annealed or melted any cover that was laid at random, which may have ordered. All methods share those structures. Faces and their endings were chosen by their geometry, and not by their energies. drift_lost is 0 for a face that keeps every electron's velocity along it, and 1 for a diffuse one, and it passes 1 where electrons are turned back. One minus it is the specularity that gives a thick film the same resistivity under Fuchs' boundary condition on this crystal's own Fermi surface. That isn't the one that the free-electron formula would fit, nor the share that keeps its wavevector. The added resistivity times the thickness is for one such face on a film that is much thicker than the mean free path, and doesn't depend on that path. Both are means over the current's directions in the face, unless one is named. A point defect's cross-section is the rise in drift_lost over the flat bare face's, times the area for each defect. The atoms are frozen. Left out are roughness on scales beyond the cell, any conduction by surface states or by a covering layer itself, collisions while an electron lingers at the face, and a thin film's own quantised bands. This method missed its lab check. The main method differed from 14 measured rises in resistivity of thin single-crystal films, of 6 elemental metals, by a factor of 1.8 on average (all too low), with a guessed roughness or cover and the other face diffuse. In the one magnet it was over fourfold too low. It differed from 12 measured effects of covering or roughening a face by a factor of 2.0 on average, and on differences between one metal's covers did hardly better than predicting none. Nearly all of those measurements are from one laboratory. No compound has a firm check. Earlier calculations of scattering at faces missed too. For adsorbates in eight small cells, a cutoff of 570 eV, a thicker slab and a denser self-consistent mesh each moved drift_lost by at most 1.5%, four times the summed k-points by at most 3% (but one bare face's by 7%), and a deeper and finer relaxation by at most 6%. Cells 1.5 times as wide moved it by at most 3% for four rough faces and by +13% for an oxidised one, and raised four lone adsorbates' cross-sections by 0 to 23%. A smearing of 0.2 eV can itself change a face's reflections. Quantum wave packets, in tight-binding models fitted to DFT, were run on wide unrelaxed films 4 to 10 nm thick, with a lifetime of 15 fs. Their rise over the bulk's resistivity was the following multiple of this model's for the same finite film: 1.07 to 1.4 for rough Cu(111) and Cu(100), 1.4 to 1.6 for rough Rh(111), 1.6 to 2.4 for rough Mo(100), 0.8 to 0.9 for flat Cu(111), 1.2 to 1.3 for flat Rh(111), and 1.6 to 1.9 for flat Mo(100). On flat Cu(100) they gave a rise of 2 to 4%, where this model gives under 0.5%."], "members": [{"member": "Ir(111)", "r²SCAN": 5.21, "PBEsol": 5.21, "LAK": 5.32, "PBEsol+SOC": 5.41}, {"member": "Ir(100)", "r²SCAN": 5.31, "PBEsol": 5.2, "LAK": 5.4, "PBEsol+SOC": 5.45}], "agreement": {"margin": 0.3, "all methods": {"on_each_member's_sign": {"agree": 2, "disagree": 0}, "on_each_pair's_order": {"agree": 0, "disagree": 0, "too_close_to_tell": 1}}, "PBEsol against r²SCAN": {"on_each_member's_sign": {"agree": 2, "disagree": 0}, "on_each_pair's_order": {"agree": 0, "disagree": 0, "too_close_to_tell": 1}, "mean_difference": -0.055, "mean_absolute_difference_as_percent_of_the_mean_size": 1.0, "mean_absolute_difference_in_changes_between_members_as_percent_of_their_mean_size": null}, "LAK against r²SCAN": {"on_each_member's_sign": {"agree": 2, "disagree": 0}, "on_each_pair's_order": {"agree": 0, "disagree": 0, "too_close_to_tell": 1}, "mean_difference": 0.1, "mean_absolute_difference_as_percent_of_the_mean_size": 1.9, "mean_absolute_difference_in_changes_between_members_as_percent_of_their_mean_size": null}, "PBEsol+SOC against r²SCAN": {"on_each_member's_sign": {"agree": 2, "disagree": 0}, "on_each_pair's_order": {"agree": 0, "disagree": 0, "too_close_to_tell": 1}, "mean_difference": 0.17, "mean_absolute_difference_as_percent_of_the_mean_size": 3.2, "mean_absolute_difference_in_changes_between_members_as_percent_of_their_mean_size": null}}}]}